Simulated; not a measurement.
{"formula": "MnFeSb", "space_group": "F-43m", "property": "optical response and colour of a metal", "method": {"name": "r²SCAN", "program": "dft", "known_error": "In our tests on 21 metals, its reflectance near 633 nm missed the measured one by 4 percentage points in the median, but by 19 to 28 in copper, TiN and AuAl₂, and in an earlier test by 38 in VN."}, "notes": ["The spectrum is that of independent particles, without local fields or spin–orbit coupling. The free electrons' damping isn't calculated, but taken as 0.1 eV. The transitions between bands are smeared by 0.1 eV, and their lifetimes, which would smooth peaks and dips, are left out.", "A reflectance is a flat surface's at normal incidence, and the colour is that of its mirror reflection in daylight. They and ε are means over polarisations. The film is free-standing and has that mean ε, and the sunlight is AM1.5G. The sphere is far smaller than the wavelength, and a value for a range is a mean over photon energy.", "These are the figures of the magnetic order that is given, and can change much with that order. The plasma energy and colour can be far off if the moments are false.", "The lowest plasmon is taken as the first energy at which ε₁ rises through zero with an ε₂ under 2, or under 5 if that zero is sharp. The strongest peak of energy loss can lie far higher. Over 8 eV ε₁ often grazes zero, so the plasmon can be many eV wide, and another zero could have counted. Its energy hasn't been tested against measurement.", "The remaining notes are on the crystal's structure and ground state.", "r²SCAN puts the magnetic metals Cr, Fe and Co too low in energy beside many of their compounds, so one that has been made can seem unstable, most of all where that element is among its competing phases.", "r²SCAN can give a metal moments that are too large, or that the real one lacks, and can choose the wrong order.", "r²SCAN's large moments on Mn made several metals' volumes over 5% too large in our tests."], "structure": {"cell": {"a": 6.012}, "sites": [["Mn", "4a", 0, 0, 0], ["Fe", "4c", 0.25, 0.25, 0.25], ["Sb", "4b", 0.5, 0.5, 0.5]], "relaxed_in": "r²SCAN", "starting_structure": "a calculated one from the Open Quantum Materials Database"}, "values": {"unscreened_plasma_energy_of_free_electrons_eV": 4.09, "lowest_plasmon_eV": 15.59, "interband_onset_eV": null, "reflectance_percent": {"450 nm": 42, "550 nm": 41, "633 nm": 41, "650 nm": 41}, "permittivity_at_633_nm": {"ε1": 5.3, "ε2": 13}, "interband_ε2": {"0.5 eV": 18, "0.75 eV": 7.8, "1 eV": 12, "1.25 eV": 14, "1.5 eV": 16, "2 eV": 13, "3 eV": 11, "5 eV": 13}, "colour_CIELAB": {"L*": 70, "a*": 1, "b*": 0, "C*": 1}, "sunlight_absorbed_by_an_opaque_piece_percent": 54, "daylight_through_a_10_nm_film_percent": 34, "absorption_of_a_small_sphere_in_water_um2_per_um3": {"400 to 700 nm": 15, "700 to 1350 nm": 7.3}, "mean_interband_ε2_from_800_to_2500_nm": 13}, "ground_state": {"method": "r²SCAN", "program": "dft", "energy_above_hull_meV_per_atom": 169, "magnetic_order": "ferrimagnetic"}, "notes_on_the_results": {"notes": ["The mean ε₁ first rises through zero at 0.91 eV, but with an ε₂ of 12 that is too damped to count as a plasmon. The lowest zero that is sharp, or has little loss, is the plasmon at 15.59 eV.", "Up to 8 eV, the mean ε₂ of the transitions between bands has local peaks of 17 at 1.4 eV, 16 at 4.0 eV and 14 at 5.2 eV. It is already over 1 at 0.3 eV, the lowest energy that is looked at, so no onset is given. A clear window, in which it stays under 1 just above the plasmon, is looked for only where the plasmon lies under 5 eV.", "Between 0.5 and 5 eV, a small sphere of it in water absorbs with its most prominent peak at 0.86 eV, where its cross-section for each volume is 8.2 μm² per μm³ and ε is −3.2 + 11i. By 5 eV that cross-section has risen further, to 38. The sphere's plasmon needs ε₁ near −3.5 and a small ε₂.", "The remaining notes are on the crystal's structure and ground state.", "Another structure of this formula, one built by analogy in space group P4/nmm, lies 54 meV per atom below the crystal."]}, "run_times": {"this_property": ["r²SCAN single point with independent-particle optics (3 atoms, 16×16×16 k-mesh, 52 bands, k·p interpolation between the k-points, spin-polarised): 76 s on 4 vCPUs (Intel Xeon)."]}}